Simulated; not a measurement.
{"film": "amorphous In–Ga–Zn oxide (In:Ga:Zn = 2:3:1)", "defect": "one H in an oxygen vacancy", "series": "Single H atoms in oxygen vacancies in amorphous In–Ga–Zn oxide (In:Ga:Zn = 2:3:1), from site to site", "method": "Plane-wave PAW DFT in our DFT code, at the one k-point (¼, ¼, ¼) and at the film's own fixed lattice. r²SCAN found the structures, with the middle of a smooth cutoff at 330 eV in the searches and then at 540 eV. HSE06, DD-PBE0 and HISS are single points at those structures, at 510 eV. DD-PBE0 has 1/ε∞ = 0.282 of exact exchange, by the film's calculated ε∞, and HISS is a double range-separated hybrid. An even number of electrons was relaxed without spin, and then tested for a lower magnetic state in r²SCAN, but in the hybrids only at saddles with a narrow gap. \"HSE06, relaxed\" is no single point, but has each structure converged again in HSE06. At each charge DFT relaxed starting structures about the site, and for a full shell that stayed there a learned potential proposed more. The lowest form at the site was taken, which needn't be the lowest in the cell. Where hops were searched, it then settled, step by step, into any lower minimum that it reaches with its electrons kept, either over less than 0.2 eV or, if that minimum is no hop away, by a way no higher than its lowest hop. Values are for the settled form unless they say otherwise. Only forms with the H on metal were searched, and a hydroxyl beside trapped electrons may lie lower. Further electrons count as the defect's if a metal within 4.2 Å of the H has a good share of them, so their trap may be a new bond beside it. Some starts at −1 moved metals or an O by 1 to 3 Å to make room for one, and how fast such a form arises is unknown. The learned potential followed up only the first round of those starts, and only where that gave a new or lower form. A formation energy has the Fermi level at the conduction edge, counts O from ½O₂ and H from ½H₂ at rest, and has Kumagai and Oba's correction for a charge's images. A level (q/q′) is the Fermi level at which those charges tie. Levels are counted from the same method's conduction edge in the perfect cell, with its atoms at rest, so a negative one is in the gap and a positive one in the band. That edge is at Γ, from a 2×2×2 mesh. Electrons that spread over more than a quarter of the atoms are the band's, and give no value. Atoms' shares and charges, lengths and harmonic wavenumbers are r²SCAN's. A free energy adds the ideal gas and three modes for each atom that comes or goes, and no other change in the film's vibrations or edges. To see whether the glass itself had relaxed, each full shell's form was undone, with any missing O put back in the best of up to 25 holes. A form one hop away wasn't, and may include such a gain. It's the end of one of the lowest few hops, and others may end lower. In, Ga and Zn count as bonded to O within 2.65, 2.35 and 2.5 Å, and to H within 2.45, 2.2 and 2.25. A bond to O is broken or made if it passes that by 0.15 Å on both sides. Coordinates are in Å from the O, the vacant site, the H or the middle of two H.", "film's_making": "The film is modelled by 8 cubic, periodic and stoichiometric cells of 174 atoms, with no surface and no hydrogen of their own. A learned potential cooled each from a melt, at 10 K/ps from 1,900 to 700 K, at no pressure. r²SCAN relaxed the cells to zero pressure, though a cube keeps a shear stress of about 1 GPa, and aged them: it put a vacancy (neutral, and +2) or a proton at each O, or a hydride beside each metal atom, relaxed, undid that and relaxed again, and kept any form that was over 0.04 eV lower with no O–O or metal–metal bond. A wider search can still find lower ones. A sputtered or ALD film isn't made so, and its structure may differ.", "known_errors": "At 34 sites r²SCAN's search was repeated with twice the effort and another seed. Of their 60 forms, 49 kept their energy within 0.05 eV. Seven came out lower, by up to 0.4 eV (about 30% of r²SCAN's gap), and four higher, by up to 0.75. Forms in five compositions were relaxed again in cells eight times as large, in r²SCAN at the lower cutoff and with no new search. Some bare vacancies then gave their electrons to the band, and fell by 0.4 to 1.5 eV (30% of r²SCAN's gap or more), so the small cell can hold forms that a film wouldn't. They were all three neutral ones whose filled level lay within 0.3 eV of the conduction edge, three of 13 from there to 0.7, and seven of nine at +1 within 0.6, but none of 13 deeper forms. With electrons kept at the defect, 39 levels moved by 0.05 eV (root mean square; 4% of that gap), and 81 formation energies by 0.06, but 20 others, in which more than five atoms move over 0.5 Å, by 0.18 (15%). At the same structures, 16 r²SCAN levels differed in VASP by 0.04 eV, and 40 formation energies by 0.07 (root mean squares; 3 and 5% of the gap). From each method's conduction edge, 29 levels lay on average 0.57 eV higher in r²SCAN than in the RPA with G₀W₀'s edge, and 0.40 higher in HSE06 (19 and 14% of G₀W₀'s gap). DD-PBE0's and HISS's differed from the RPA's by 2 and 5% of it (root mean squares), though their gaps are 17% wider. Those tests were made before starts that rearrange the film were added at −1. With about twice the starts, that form's energy then stayed within 0.05 eV at 11 of 16 sites, fell at two, by up to 0.7 eV (about half of r²SCAN's gap), and rose at three, by up to 0.5. In cells eight times as large, 20 forms with two electrons trapped beside one H were relaxed again too. Five of the nine whose filled level lay over r²SCAN's conduction edge or within 0.3 eV of it gave them to the band, but none of 11 deeper ones. With their electrons kept, their levels moved by 0.05 eV (root mean square; 3% of r²SCAN's gap). ", "lab_check": "We found no measured thermodynamic level or formation energy of this defect in an amorphous film, so those and their trends with composition are unchecked. In crystalline ZnO, r²SCAN makes H on an O site a shallow donor, as is observed. Five of hydrogen's harmonic wavenumbers in crystalline ZnO and In₂O₃ were 5.3% from measured ones in r²SCAN (root mean square, with the stretches' anharmonicity taken out), which just misses our bar of 5%. This defect's two were 8% low and 5% high. HSE06's gap of amorphous InGaZnO₄ is 21% under measured ones, and DD-PBE0's and HISS's are 8 to 9% over.", "cell": {"atoms": "In24 Ga36 Zn12 O102", "side_Å": 13.03, "film's_density_g/cm³": 5.81}, "site": "cell 1, site 167 (InGa2Zn), an O that was chosen at random, apart from its cell's others", "that_O_in_the_perfect_film": {"its_metals_(and_how_many_O_each_has)": "Ga at 1.92 Å (5 O), Ga at 1.94 Å (5 O), Zn at 2.03 Å (4 O), In at 2.43 Å (6 O)", "Bader_charge_e": -1.31, "electron's_potential_energy_over_the_mean_at_O_eV": -0.08, "atoms_within_3.5_Å_xyz": "O 0.00 0.00 0.00; Ga -0.70 1.71 0.53; Ga -1.67 -0.91 -0.37; Zn 1.25 -1.44 0.68; In 1.74 0.93 -1.42; O -2.18 0.28 1.25; O 0.28 2.40 -0.97; O -0.79 -1.76 -1.89; O 2.43 -1.08 -0.78; O 0.49 2.33 1.86; Ga 2.01 1.23 1.99; O 1.91 -0.58 2.44; O 2.90 1.42 0.37; O 0.34 -2.75 1.82; O -3.29 -0.12 -0.93; O -2.28 2.59 0.18"}, "cell's_gap_eV": {"r²SCAN": 1.36, "HSE06": 2.52, "DD-PBE0": 3.54, "HISS": 3.45, "HSE06, relaxed": 2.57}, "calculated_static_permittivity_in_the_correction": 12.9, "charges": [{"charge": "+1", "starting_structures": "28", "hydrogen_is": "H on metal", "hydrogen": [{"nearest_O_Å": 2.365, "its_metals": "Ga at 1.61 Å (3 O), Ga at 1.87 Å (4 O)", "Bader_charge_e": -0.47}], "from_the_chosen_site_Å": 1.37, "film's_change": {"furthest_move": "O by 0.99 Å", "move_over_0.5_Å": "5 O, 2 Ga and 1 Zn", "bonds_broken": "2 In–O, 3 Ga–O and 1 Zn–O", "bonds_made": "3 Ga–O and 2 Zn–O"}, "atoms_within_3.5_Å_xyz": "H 0.00 0.00 0.00; Ga 1.36 0.43 0.74; Ga -1.48 1.11 -0.23; O -0.38 1.56 -1.74; O -2.33 -0.62 0.12; O 1.31 -1.13 1.75; O -1.01 2.01 1.34; O 2.42 0.79 -0.75; Zn 0.32 -2.52 -1.08; In 1.29 0.44 -2.53; O 1.74 -1.55 -1.81; Zn -0.54 -1.95 2.25; O 1.65 1.93 1.79; O -1.07 -1.83 -2.46; O -0.41 -3.24 0.62; Ga -2.61 -1.60 -1.44; O -1.56 -0.36 3.11", "H's_wavenumbers_cm⁻¹": [1780, 973, 797], "formation_energy_eV": {"r²SCAN": 3.24, "HSE06": 3.22, "DD-PBE0": 3.68, "HISS": 3.83, "HSE06, relaxed": 3.15}, "of_which_the_images'_correction_in_r²SCAN_eV": 0.1, "to_add_for_a_free_energy_eV": {"note": "Those two gases can't be in equilibrium together. In H₂, water sets a far lower potential for O, which wasn't calculated."}}, {"charge": "0", "starting_structures": "10, of which 6 gave electrons to the conduction band", "hydrogen_is": "H on metal", "hydrogen": [{"nearest_O_Å": 2.568, "its_metals": "Ga at 1.69 Å (4 O), Zn at 1.81 Å (3 O)", "Bader_charge_e": -0.48}], "trapped_electrons": {"of_the_highest_filled_level": "Zn with 3 O has 22% (and gains 0.30 e), Ga with 4 O has 14% (and gains 0.31 e)", "closest_of_those_metals": "Zn–Ga at 2.73 Å, against 3.12 in the perfect film"}, "from_the_chosen_site_Å": 0.44, "film's_change": {"furthest_move": "Ga by 1.89 Å", "move_over_0.5_Å": "2 Ga, 4 O, 1 Zn and 1 In", "bonds_broken": "1 Ga–O and 3 Zn–O", "bonds_made": "2 Ga–O and 1 Zn–O"}, "trapped_electrons'_Kohn–Sham_level_eV": {"r²SCAN": -0.05, "HSE06": -0.5, "DD-PBE0": -1.38, "HISS": -0.99, "HSE06, relaxed": -0.52}, "formation_energy_eV": {"r²SCAN": 4.63, "HSE06": 4.58, "DD-PBE0": 4.67, "HISS": 5.08, "HSE06, relaxed": 4.55}}, {"charge": "−1", "starting_structures": "118, of which 67 gave electrons to the conduction band, 5 went to another place or bonding and 5 trapped their charge elsewhere in the film", "hydrogen_is": "H on metal", "hydrogen": [{"nearest_O_Å": 2.529, "its_metals": "Ga at 1.78 Å (4 O), Zn at 1.79 Å (4 O)", "Bader_charge_e": -0.51}], "trapped_electrons": {"of_the_highest_filled_level": "Ga with 3 O has 18% (and gains 0.69 e), Ga with 3 O has 18% (and gains 0.56 e)", "closest_of_those_metals": "Ga–Ga at 2.34 Å, against 3.05 in the perfect film"}, "from_the_chosen_site_Å": 1.07, "film's_change": {"furthest_move": "O by 2.13 Å", "move_over_0.5_Å": "8 O, 1 In, 2 Ga and 1 Zn", "bonds_broken": "3 In–O, 3 Ga–O and 1 Zn–O", "bonds_made": "5 In–O, 2 Ga–O and 2 Zn–O"}, "atoms_within_3.5_Å_xyz": "H 0.00 0.00 0.00; Ga 0.88 1.06 1.12; Zn 0.18 -1.68 -0.60; Ga -1.81 1.55 -0.15; O 1.08 -0.42 2.25; O 2.07 1.48 -0.33; O -0.67 2.19 1.17; O 1.63 -1.01 -1.75; O -2.59 -0.14 0.22; In 1.12 1.01 -2.19; O -0.69 2.02 -1.62; O -0.56 -2.66 1.06; O -1.20 -1.57 -2.17; Zn -0.74 -1.32 2.65; Ga -2.93 -1.08 -1.38", "H's_wavenumbers_cm⁻¹": [1371, 957, 835], "trapped_electrons'_Kohn–Sham_level_eV": {"r²SCAN": -1.05, "HSE06": -1.8, "DD-PBE0": -2.75, "HISS": -2.5, "HSE06, relaxed": -1.82}, "formation_energy_eV": {"r²SCAN": 4.34, "HSE06": 4.01, "DD-PBE0": 3.64, "HISS": 4.07, "HSE06, relaxed": 3.97}, "of_which_the_images'_correction_in_r²SCAN_eV": 0.12, "to_add_for_a_free_energy_eV": {"note": "Those two gases can't be in equilibrium together. In H₂, water sets a far lower potential for O, which wasn't calculated."}}], "level_(+1/−1)_from_the_conduction_edge_eV": {"r²SCAN": 0.55, "HSE06": 0.4, "DD-PBE0": -0.02, "HISS": 0.12, "HSE06, relaxed": 0.41}, "stable_charge_at_the_conduction_edge,_before_any_hop": {"r²SCAN": "+1", "HSE06": "+1", "DD-PBE0": "−1", "HISS": "+1", "HSE06, relaxed": "+1"}, "those_methods_agree_on_it": false, "formation_energy_of_this_site's_vacancy_with_no_H,_before_any_settling_elsewhere,_by_charge_eV": {"+2": {"r²SCAN": 2.74, "HSE06": 2.9, "DD-PBE0": 3.8, "HISS": 3.89, "HSE06, relaxed": 2.96}, "0": {"r²SCAN": 4.2, "HSE06": 4.03, "DD-PBE0": 4.13, "HISS": 4.55, "HSE06, relaxed": 4.0}}, "energy_of_filling_it_from_H₂,_for_each_H,_with_electrons_at_the_conduction_edge_eV": {"from charge 0 to +1": {"r²SCAN": -0.96, "HSE06": -0.81, "DD-PBE0": -0.45, "HISS": -0.72, "HSE06, relaxed": -0.85}, "from charge +2 to +1": {"r²SCAN": 0.5, "HSE06": 0.32, "DD-PBE0": -0.12, "HISS": -0.06, "HSE06, relaxed": 0.19}}, "notes": ["At charge +1, the film doesn't go back once the defect is undone, but in r²SCAN stays 0.26 eV over where it began.", "At charge 0, in r²SCAN, HSE06 and relaxed HSE06, the highest filled level lies over the conduction edge or within 0.6 eV of it, so in a larger cell the band may take its electrons."], "note_on_the_runs": "A run of rough relaxations has up to four, with the time of all and the steps of the longest.", "run_times": ["rough r²SCAN relaxations of a search, in our DFT code, 13 runs (174 atoms): 44 to 440 s each on 8 vCPUs (AMD EPYC).", "relaxations with a learned potential, and not DFT, 2 runs (174 atoms): 8 to 10 s each on one shared H100.", "rough r²SCAN relaxations of a search, in our DFT code, 70 runs (174 atoms): 105 to 2,282 s each on 4 vCPUs (AMD EPYC, AMD EPYC 9755, Intel Xeon).", "r²SCAN relaxation and single point, in our DFT code, 5 runs (174 atoms): 160 to 686 s each on 8 vCPUs (AMD EPYC, AMD EPYC 9755).", "single points in HSE06, DD-PBE0, HISS, with the search for lower states, in our DFT code, 4 runs (174 atoms): 48 to 154 s each on one H100.", "HSE06 relaxation and single point, in our DFT code, 4 runs (174 atoms): 24 to 75 s each on one H100.", "r²SCAN force constants by finite differences, in our DFT code, 3 runs (174 atoms): 211 to 379 s each on 8 vCPUs (AMD EPYC, AMD EPYC 9755).", "the molecule O₂ in each method, in our DFT code (2 atoms): 42 s on one H200.", "the molecule H₂ in each method, in our DFT code (2 atoms): 59 s on one H200.", "rough r²SCAN relaxations of a search, in our DFT code (174 atoms): 13 s on one H200.", "r²SCAN relaxation and single point, in our DFT code (174 atoms): 17 s on one H200.", "single points in HSE06, DD-PBE0, HISS, with the search for lower states, in our DFT code (174 atoms): 57 s on one H200.", "HSE06 relaxation and single point, in our DFT code (174 atoms): 25 s on one H200.", "single points in r²SCAN, HSE06, DD-PBE0, HISS, with the search for lower states, in our DFT code (174 atoms): 138 s on one H200.", "single points in HSE06, with the search for lower states, in our DFT code (174 atoms): 40 s on one H200."]}